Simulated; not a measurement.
{"formula": "SrVO2(SeO3)F", "space_group": "Pbca", "property": "point defect", "of": {"defect": "F on O's site", "site": ["O", "8c", 0.0484, 0.0158, 0.373]}, "method": {"name": "r²SCAN supercell at one k-point, searched from several starting structures in PBEsol, corrected for its size, and set against HSE06's band edges", "program": "VASP 6.6.1, with our DFT code for the band edges and the permittivity, our DFT code for the search for higher spins, and pydefect 0.10.1 for the correction"}, "notes": ["Charges from +1 to −1 were calculated, in a supercell of 144 atoms whose images lie 12.7 Å apart. There, at one mean-value k-point, away from Γ, VASP relaxed eleven defect structures with PBEsol, and then, with r²SCAN, the best at each charge that the defect held. A relaxation stops, often at its first step in the second functional, once it is predicted to gain under 4 meV more in the first or 8 meV in the second, and that gain is counted. One that runs out of steps may have up to 50 meV left. The size correction (after Kumagai and Oba) uses a static permittivity of 7.0 to 12.9 by axis. Of three sites it is on the one that is lowest at a charge of +1, by 0.10 and 0.36 eV in PBEsol. Its other charges were started only there, and on another site its levels may differ. Of the five sites that O has, only three were calculated.", "The remaining notes are on the crystal's structure and ground state.", "In our tests on thirteen oxides of pentavalent V, the gap in r²SCAN was from 13% narrower than the measured one to 30% wider, and more often wider."], "caution": "Some of these results are doubtful; see the notes after them.", "values": {"host_band_gap_eV": 4.49, "stable_charges": null, "transition_levels": [{"charges": "+1/0", "above_valence_band_eV": 2.1, "below_conduction_band_eV": 2.38}], "formation_energy_with_fermi_level_at_valence_band_top_eV": {"+1": -2.01, "0": 0.09}, "formation_energy_with_fermi_level_in_mid_gap_eV": 0.09, "growth_for_these_energies": {"favours_the_defect": "most", "chemical_potentials_from_elements_at_0_K_eV": {"F": -2.61, "O": -1.11}, "in_equilibrium_with": ["elemental Se", "solid SrF₂ from the Materials Project", "solid V₂O₃(SeO₃)₂ from the Materials Project", "solid V₂O₅ from our own calculations"]}, "opposite_growth": {"chemical_potentials_from_elements_at_0_K_eV": {"F": -3.05, "O": -1.1}, "in_equilibrium_with": ["O₂ gas at 1000 K and 1 bar", "solid Sr₂V₂O₄(SeO₃)₃ from the Materials Project", "solid Sr₂V₂O₇ from the Materials Project"], "adds_to_formation_energy_eV": 0.45}, "unpaired_electrons": {"+1": 0, "0": 1}, "capture_of_a_carrier": {"charge_before": 1, "captures": "electron", "zero_phonon_line_eV": 2.38, "relaxation_energy_eV": null, "mean_phonon_energy_meV": null, "huang_rhys_factor": null, "classical_barrier_to_nonradiative_capture_eV": null, "emission_peak_if_radiative_eV": null, "emission_width_at_300_K_eV": null}}, "structure": {"cell": {"a": 8.033, "b": 12.888, "c": 9.806}, "sites": [["Sr", "8c", 0.136, 0.1792, 0.2341], ["V", "8c", 0.0862, 0.5962, 0.9511], ["Se", "8c", 0.1707, 0.5915, 0.5542], ["O", "8c", 0.0484, 0.0158, 0.373], ["O", "8c", 0.1284, 0.6122, 0.391], ["O", "8c", 0.1363, 0.1545, 0.5692], ["O", "8c", 0.1859, 0.6684, 0.8428], ["O", "8c", 0.2288, 0.0387, 0.0575], ["F", "8c", 0.0982, 0.7011, 0.1061]], "relaxed_in": "r²SCAN", "starting_structure": "a measured one from the Crystallography Open Database"}, "ground_state": {"method": "r²SCAN", "program": "our DFT code", "energy_above_hull_meV_per_atom": 0, "magnetic_order": "none"}, "notes_on_the_results": {"notes": ["Aligned by the mean electrostatic potential, HSE06's valence-band top lies 0.66 eV below r²SCAN's, and its conduction-band bottom 0.56 eV above r²SCAN's, whose gap is 3.27 eV with the supercell's settings. Unless it is said below, a deep level stays put while those edges move, so its depth changes by that edge's shift.", "At a charge of −1 the electron has a wide orbital made of the band's own states, so that electron's energy is counted from the conduction-band bottom, and moves with it from r²SCAN to HSE06.", "At a charge of +1, it has 2 V at 1.85 to 2.44 Å and 1 Sr at 2.64 Å, where O had 2 V at 1.66 to 2.28 Å and 1 Sr at 2.61 Å. At a charge of 0, with one unpaired electron and 85% of the atoms' spin on one V, it has 2 V at 1.91 to 2.33 Å and 1 Sr at 2.53 Å, where O had 2 V at 1.66 to 2.28 Å and 1 Sr at 2.61 Å. At a charge of −1, with two unpaired electrons and 82% of the atoms' spin on two V, it has 2 V at 1.92 to 2.32 Å and 1 Sr at 2.52 Å, where O had 2 V at 1.66 to 2.28 Å and 1 Sr at 2.61 Å.", "Where a closed shell's last filled and first empty orbitals lay close in energy and were at least partly localised, our DFT code relaxed it in r²SCAN both without spin and as a triplet. For the charge of −1, where they lay 0.02 eV apart, the triplet was then relaxed in VASP too, and there it lies 0.32 eV lower than the closed shell once the spread carriers have moved with the band edges (0.88 eV lower before), and so takes its place. No state with opposed spins and no net moment was sought.", "At a charge of +1 the defect can capture an electron from the conduction-band bottom, which frees 2.38 eV. The energy that the atoms then give to phonons is uncertain, since before they move the captured carrier may lie partly in a band, so it isn't given, and nor is what follows from it. Any error in HSE06's gap passes into these energies. The electron is taken from its band's edge, though by this method it first traps itself in this crystal, by 0.97 eV, which would lower the zero-phonon line by as much.", "This method gives each carrier all of its band edge's move from r²SCAN to HSE06, or none of it, though a carrier may really take a part. Carriers in a wide orbital are given all of it, which raises the calculated state by 0.6 eV at a charge of −1, and may be too much. So the energy at a charge of −1 turns on that, and isn't settled. That leaves the list of stable charges and the level (0/−1) unsettled.", "At a charge of −1, but for the move of the conduction-band bottom to HSE06's, electrons are bound hardly more deeply than in the perfect crystal, if at all, and may lie on the host. So that charge isn't counted. Whether a charge more negative than 0 is stable isn't known, since that turns on an energy that this method can't give.", "These numbers aren't settled, and are only for information. The charges that came out stable are +1, 0 and −1. With the Fermi level at the valence-band top, the formation energy came out at 4.41 eV at a charge of −1. Counted from the valence-band top, the runs put the level (0/−1) at 4.32 eV.", "F₂ and O₂ are taken as no richer than at 1000 K and 1 bar, and all else is at 0 K. With the Fermi level less than 2.01 eV above the valence-band top its energy is below zero, so it would form until it had pushed the Fermi level back.", "Each charge's spin was chosen at a k-point that splits degenerate levels, and in PBEsol unless another came close there or a triplet was run as above, so a higher one may be the true one. Only the nearest neighbours are listed, so longer bonds may be left out. In such a compound of V, HSE06's gap may be too wide as well as too narrow, and the levels' depths err with it. The edges' error also passes into the formation energies of charged states, and of those with a shallow or localised carrier."], "on_the_method": {"known_error": "This sort of defect wasn't checked systematically, but donors' levels deeper than 0.1 eV were 0.4 eV from measured ones on average, and anion vacancies' 0.6 eV; formation energies were 0.5 eV off for Schottky and Frenkel pairs, nearly all in halides, and a like calculation of neutral oxygen vacancies was 0.8 eV off."}}, "run_times": {"this_property": ["Our DFT code, r²SCAN single point (72 atoms, 12 k-points): 19 s on 16 vCPUs (AMD EPYC).", "Our DFT code, HSE06 single point with band energies (72 atoms, 4 k-points, bands at 1 k-point): 4.0 min on 32 vCPUs (AMD EPYC).", "Our DFT code, r²SCAN single point with band energies (72 atoms, 24 k-points, bands at 4 k-points): 27 s on 16 vCPUs (AMD EPYC).", "Our DFT code, r²SCAN DFPT Γ-point phonons, permittivity and Born charges with their ground state (72 atoms, 12 k-points, further k-points of its own for the field's response): 7.2 min on 16 vCPUs (AMD EPYC).", "pydefect, finite-size charge corrections, 14 runs: 2 to 4 s each on 4 vCPUs, summing to 38 s.", "Our DFT code, r²SCAN relaxation of a supercell's atoms, to compare its spins (144 atoms, 1 k-point, 4 steps): 16 min on 4 vCPUs (Intel Xeon).", "Our DFT code, r²SCAN relaxation of a supercell's atoms, to compare its spins (144 atoms, 1 k-point, spin-polarised, 19 steps): 38 min on 16 vCPUs (Intel Xeon).", "Its runs, timed or not, include those on the perfect crystal, and any on an element, but not those behind its hull of competing phases."]}}